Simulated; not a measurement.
{"formula": "BaAgCrSe3", "space_group": "P2_1/m", "property": "refractive index and optical absorption", "method": {"name": "r²SCAN by independent particles, moved to HSE06's gap, without excitons, local fields, phonons or spin–orbit coupling", "program": "dft", "known_error": "We have no test on magnets, and in our tests on 54 other crystals with direct gaps over 1.2 eV, it missed the refractive index measured below the gap by 3% on average."}, "notes": ["In a magnet one shift for all transitions is crude, and those within an ion's own shell, which colour many such crystals, are missing.", "HSE06 can open a false gap in a magnetic chalcogenide, pnictide or intermetallic compound of V, Cr, Fe, Co or Ni that is really a metal, or make a real gap far too wide: in one of our tests three times the measured one.", "The onsets share the error of HSE06's gap. In our tests on 44 magnetic insulators of 3d metals, HSE06 missed the measured gap, mostly an edge of absorption, by 0.7 eV on average, and was usually too wide.", "The remaining notes are on the crystal's structure and ground state.", "r²SCAN can choose the wrong magnetic order, or give one to a crystal that really has none."], "caution": "The crystal's structure or ground state is in some doubt; see the notes after the results.", "structure": {"cell": {"a": 7.901, "b": 4.066, "c": 9.537, "beta": 108.36}, "sites": [["Ag", "2e", 0.0837, 0.25, 0.0969], ["Ba", "2e", 0.2321, 0.25, 0.7718], ["Cr", "2e", 0.672, 0.25, 0.6456], ["Se", "2e", 0.1173, 0.25, 0.3773], ["Se", "2e", 0.5412, 0.25, 0.3702], ["Se", "2e", 0.7127, 0.25, 0.9387]], "relaxed_in": "r²SCAN", "starting_structure": "a calculated one from the Open Quantum Materials Database"}, "values": {"refractive_index_at_long_wavelengths": 2.91, "electronic_permittivity": 8.47, "refractive_index_at_589_nm": 3.65, "refractive_index_at_589_nm_by_polarisation": {"nearly perpendicular to the bc plane": 3.42, "at 4° from c": 3.59, "along b": 3.92}, "birefringence_at_long_wavelengths": 0.195, "birefringence_at_589_nm": 0.495, "abbe_number": null, "onset_of_direct_absorption_at_1_per_μm_eV": 1.43, "onset_above_band_gap_eV": 0.24, "onset_of_direct_absorption_at_10_per_μm_eV": 2.08, "direct_absorption_at_589_nm_per_μm": 12, "efficiency_of_an_ideal_solar_cell_0.5_μm_thick_by_direct_absorption_percent": 25.8}, "ground_state": {"method": "r²SCAN", "program": "dft", "energy_above_hull_meV_per_atom": 52, "magnetic_order": "antiferromagnetic", "kind_of_order_is_decided_in_this_method": false}, "notes_on_the_results": {"notes": ["Every transition is moved up by 0.49 eV, which makes the least direct gap 1.19 eV, as in HSE06. That is also its band gap.", "The transition across r²SCAN's least direct gap is forbidden or nearly so: its Kane energy 2|p|²/m is under 0.01 eV. The first transition at that point whose mean Kane energy is 1 eV or more lies 1.48 eV higher.", "Some polarisation reaches 1 per μm at 1.32 eV, and at 1.76 eV all of them do, a spread of 0.45 eV. The first polarisation lies along b and the last at 21° from a, 90° apart.", "Up to 8 eV, the mean ε₂, smoothed by 0.1 eV, has peaks of 6.5 at 2.4 eV, 8.6 at 4.1 eV and 7.8 at 5.6 eV.", "Light of 589 nm lies above the direct gap, so the index there is the real part of a complex one, which we haven't tested and which can change fast with the wavelength. The mean index doesn't rise from 656 nm to 486, where it is 3.49 and 3.10, so it has no Abbe number.", "Sunlight (AM1.5G) offers 40.6 mA/cm² above the band gap of 1.19 eV, of which a film 500 nm thick on a mirror, with no reflection at its front, absorbs 31.7. With only the radiative loss of a perfect absorber with that gap, a film's efficiency would be 25.8%.", "The remaining notes are on the crystal's structure and ground state.", "The magnetic order is undecided, since the lowest states are too close to rank with confidence.", "The gap depends on the order: in r²SCAN and on the same k-points, another state, with a net moment of 3.0 μB per formula unit, has a gap that is 0.11 eV narrower.", "Without a U, the gap in r²SCAN of a compound with moments on an open d shell can be several times too narrow."]}, "run_times": {"this_property": ["HSE06 single point with band energies, 2 runs (24 atoms, 15 k-points, bands at 8 k-points, spin-polarised): 73 to 74 s each on 32 vCPUs (AMD EPYC).", "PBEsol+U single point, 6 runs (24 atoms, 6 k-points, spin-polarised): 15 to 27 s each on 4 vCPUs (AMD EPYC), summing to 2.1 min.", "PBEsol+U search for the lowest filling of the orbitals (24 atoms, 6 k-points, spin-polarised, light settings): 21 s on 4 vCPUs (AMD EPYC).", "r²SCAN single point with independent-particle optics (24 atoms, 72 k-points, 329 bands, k·p interpolation between the k-points, spin-polarised): 3.4 min on 16 vCPUs (AMD EPYC).", "r²SCAN single point with independent-particle optics (24 atoms, 72 k-points, 1 k-point for the optics, 76 empty bands, spin-polarised): 66 s on 16 vCPUs (AMD EPYC).", "Together these used 2.7 vCPU-hours."]}}